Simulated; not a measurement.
{"material": "amorphous Ti₀.₈Ba₀.₂O₁.₈ on GaN", "family": "amorphous insulators on GaN and silicon carbide", "design": {"channel": "GaN", "host": "Ti", "guest": "Ba", "share": 0.2, "nitrogen": 0}, "what": "one cell of amorphous Ti₀.₈Ba₀.₂O₁.₈", "formula": "Ba7Ti28O63", "method": "Quenched from the melt with the learned potential PET-MAD, which also gave the vibrations, and relaxed with its cell in r²SCAN (our DFT code). The gap with vibrations is from one snapshot, so its difference from the gap at rest is noisy. A gap is at Γ. It passes over one filled level for every 20 anions, and up to as many empty ones that are spread over fewer than ten atoms. The number of empty levels that are passed over is 0 in r²SCAN, 0 in HSE06, and in dielectric-dependent PBE0 0 at rest and 1 in the snapshot. So those four gaps may not all end on the same level. With no empty level passed over in each, and the same filled ones, the gaps would be 3.38, 4.58, 5.29 and 4.78 eV. Our DFT code is version 0.2.0, and VASP is version 6.6.1, in our patched build r10. PET-MAD gives forces in two ways, as the gradient of its energy and by a quicker direct prediction, which needn't agree with it. This cell was quenched with the gradient, and the glasses in the method's own check against measurements with the direct forces. The optical permittivity is from r²SCAN in VASP.", "check_against_measurements": {"summary": "Barriers for holes were compared with 18 photoemission values from three groups, mostly of simple oxides on GaN. A change of insulator within one group's values was 0.63 eV off, against 1.03 eV for predicting no change, but among the metal oxides alone it was hardly better than predicting no change. Barriers for electrons failed the same check (1.6 eV off, no better than no change), and oxynitrides, the interface's own dipole and the other properties are unchecked.", "properties": {"barrier for holes": {"bar": "missed, with an error in a change of 0.63 eV, where 0.5 was allowed and predicting no change gives 1.03", "least_change_taken_as_resolved": "0.65 eV"}}, "failed": {"barrier for electrons": "an error in a change of 1.63 eV, against a bar of 0.50 and 1.60 for predicting no change"}}, "known_limit": "Against 12 measured cases on GaN and SiC, ten of this method's conduction edges were within about 0.8 eV, as often high as low. MgO's was about 3 eV too low, and that of an oxide of Al and Ti 1.5 eV too high. So a change in the barrier for electrons between insulators was no better than predicting none.", "caveats": ["By our own rule, a cell is partly crystallised if its cations' strongest Bragg peak is over half a perfect crystal's. Glassy ones have 0.15 to 0.4 of it, and some lie between.", "The hybrid's gaps of these glasses can miss those of real films by about 2 eV either way. Silica's is 9.9 eV against a measured 8.9 (Afanas'ev and Stesmans, 2000), and MgO's barriers on GaN are 2.3 eV for holes and 0.1 for electrons, against a measured 1.2 and 2.8 (Supardan and colleagues, 2019)."], "quench_ps": 13.8, "partly_crystallised": false, "density_g_cm3": 3.688, "optical_permittivity_zz": 4.104, "gap_ev": {"r2scan": 3.383, "hse06": 4.578, "dielectric_dependent_pbe0": 5.285, "dielectric_dependent_pbe0_with_vibrations": 4.807}, "cations": {"Ba": {"anions_around": 6.714, "median_bond_angstrom": 2.78}, "Ti": {"anions_around": 5.143, "median_bond_angstrom": 1.907}}, "largest_force_left_ev_angstrom": 0.166, "structure_from_learned_potential": {"lattice_angstrom": [[11.476, 0.0, 0.0], [0.0, 11.476, 0.0], [0.0, 0.0, 11.476]], "sites_fractional": [["O", 0.9427, 0.7765, 0.1053], ["O", 0.0127, 0.3814, 0.8843], ["O", 0.4672, 0.2259, 0.0098], ["O", 0.4525, 0.5712, 0.1672], ["Ba", 0.7617, 0.4768, 0.6508], ["Ti", 0.6012, 0.0959, 0.9742], ["O", 0.2227, 0.3103, 0.3465], ["Ti", 0.5117, 0.2137, 0.1565], ["Ti", 0.2446, 0.74, 0.5143], ["O", 0.8042, 0.6887, 0.479], ["O", 0.5989, 0.0799, 0.636], ["Ti", 0.8859, 0.0042, 0.0133], ["O", 0.7754, 0.4171, 0.8764], ["O", 0.4257, 0.2687, 0.4905], ["O", 0.6282, 0.6819, 0.6393], ["Ba", 0.0144, 0.2407, 0.1921], ["O", 0.6821, 0.23, 0.0609], ["O", 0.9418, 0.7802, 0.6905], ["Ti", 0.5188, 0.3729, 0.4044], ["Ti", 0.4552, 0.7025, 0.0602], ["O", 0.7243, 0.9885, 0.9875], ["O", 0.1385, 0.7793, 0.2019], ["Ti", 0.3846, 0.9295, 0.867], ["O", 0.3823, 0.1727, 0.2515], ["Ti", 0.9629, 0.7302, 0.9506], ["Ti", 0.0661, 0.018, 0.4396], ["Ti", 0.2369, 0.4695, 0.3667], ["O", 0.8791, 0.9868, 0.17], ["Ba", 0.6726, 0.8793, 0.205], ["O", 0.8313, 0.3105, 0.3134], ["O", 0.6598, 0.1995, 0.847], ["O", 0.0209, 0.5818, 0.0387], ["O", 0.3347, 0.6455, 0.9524], ["Ba", 0.3203, 0.9618, 0.1752], ["Ti", 0.3186, 0.9724, 0.5518], ["Ti", 0.7837, 0.2722, 0.9466], ["Ti", 0.6492, 0.7315, 0.4988], ["O", 0.1701, 0.4693, 0.5088], ["Ti", 0.9122, 0.4793, 0.9518], ["O", 0.3775, 0.8197, 0.5463], ["O", 0.4412, 0.7812, 0.2165], ["Ti", 0.9452, 0.7239, 0.4206], ["Ti", 0.8313, 0.2265, 0.4378], ["Ti", 0.5903, 0.0409, 0.488], ["Ti", 0.059, 0.396, 0.5963], ["O", 0.1136, 0.015, 0.2734], ["O", 0.1507, 0.5197, 0.2424], ["O", 0.3286, 0.0163, 0.7002], ["O", 0.0893, 0.686, 0.8469], ["O", 0.4245, 0.8581, 0.0041], ["O", 0.0682, 0.6907, 0.5132], ["O", 0.2863, 0.6573, 0.3855], ["O", 0.5527, 0.0577, 0.1336], ["O", 0.5803, 0.6611, 0.3692], ["O", 0.9406, 0.3468, 0.5171], ["Ti", 0.944, 0.9418, 0.7202], ["Ba", 0.7309, 0.4897, 0.2335], ["O", 0.916, 0.8812, 0.8962], ["O", 0.2198, 0.6805, 0.6716], ["Ti", 0.266, 0.7212, 0.8349], ["O", 0.9957, 0.9844, 0.5778], ["O", 0.214, 0.871, 0.8744], ["O", 0.639, 0.4385, 0.4643], ["O", 0.1442, 0.1906, 0.9281], ["O", 0.638, 0.8884, 0.4641], ["O", 0.9605, 0.1335, 0.4045], ["O", 0.8698, 0.2179, 0.7904], ["O", 0.8679, 0.389, 0.0712], ["O", 0.8498, 0.6376, 0.9027], ["O", 0.2109, 0.1015, 0.4803], ["O", 0.5211, 0.0188, 0.8606], ["O", 0.4021, 0.4801, 0.3745], ["O", 0.0448, 0.0486, 0.7969], ["O", 0.9066, 0.1591, 0.9962], ["O", 0.7977, 0.9953, 0.7182], ["O", 0.6042, 0.7081, 0.0315], ["Ti", 0.4357, 0.6448, 0.302], ["Ti", 0.7354, 0.1477, 0.7098], ["O", 0.9909, 0.5215, 0.6775], ["O", 0.4026, 0.7911, 0.7864], ["O", 0.5638, 0.333, 0.2565], ["O", 0.7554, 0.2463, 0.592], ["Ti", 0.0229, 0.9014, 0.2044], ["O", 0.0676, 0.9817, 0.0504], ["Ti", 0.0613, 0.6401, 0.1819], ["Ti", 0.0515, 0.6674, 0.6868], ["Ti", 0.3218, 0.1926, 0.399], ["Ba", 0.3579, 0.2165, 0.8042], ["O", 0.9654, 0.8719, 0.3623], ["O", 0.4273, 0.0408, 0.4477], ["O", 0.6929, 0.1259, 0.4064], ["O", 0.3043, 0.0506, 0.9524], ["Ba", 0.6666, 0.8066, 0.8298], ["O", 0.1162, 0.2816, 0.6956], ["O", 0.1855, 0.8877, 0.4867], ["Ti", 0.0305, 0.2323, 0.823], ["Ti", 0.1494, 0.0227, 0.9218], ["O", 0.944, 0.6285, 0.2938]]}, "structure_after_r2scan": {"lattice_angstrom": [[11.243, 0.049, -0.686], [0.049, 11.42, -0.216], [-0.686, -0.216, 11.652]], "sites_fractional": [["O", 0.9145, 0.8215, 0.0686], ["O", 0.9826, 0.3604, 0.9359], ["O", 0.485, 0.2385, 0.9867], ["O", 0.4518, 0.5311, 0.1686], ["Ba", 0.7623, 0.4957, 0.6359], ["Ti", 0.6205, 0.1375, 0.9822], ["O", 0.1939, 0.2915, 0.3476], ["Ti", 0.4464, 0.184, 0.1254], ["Ti", 0.2494, 0.7252, 0.5194], ["O", 0.8067, 0.7023, 0.4752], ["O", 0.5901, 0.0695, 0.6244], ["Ti", 0.8874, 0.9945, 0.0021], ["O", 0.7716, 0.4352, 0.8921], ["O", 0.4274, 0.2393, 0.4831], ["O", 0.6365, 0.7015, 0.6187], ["Ba", 0.998, 0.232, 0.1907], ["O", 0.7379, 0.249, 0.0395], ["O", 0.9571, 0.7953, 0.6649], ["Ti", 0.5307, 0.3085, 0.3772], ["Ti", 0.4589, 0.6737, 0.0885], ["O", 0.7257, 0.9948, 0.9737], ["O", 0.0979, 0.7618, 0.2222], ["Ti", 0.414, 0.9357, 0.9408], ["O", 0.352, 0.148, 0.249], ["Ti", 0.9731, 0.7474, 0.9358], ["Ti", 0.0453, 0.0244, 0.4427], ["Ti", 0.23, 0.447, 0.3855], ["O", 0.8868, 0.0161, 0.1632], ["Ba", 0.6902, 0.8812, 0.1785], ["O", 0.8237, 0.3098, 0.298], ["O", 0.6688, 0.2044, 0.8248], ["O", 0.0449, 0.6197, 0.027], ["O", 0.3445, 0.6477, 0.9538], ["Ba", 0.3021, 0.9179, 0.2157], ["Ti", 0.3076, 0.9611, 0.5472], ["Ti", 0.8111, 0.2804, 0.9108], ["Ti", 0.6491, 0.7416, 0.4796], ["O", 0.1839, 0.4387, 0.5329], ["Ti", 0.9172, 0.5061, 0.9641], ["O", 0.3831, 0.81, 0.5547], ["O", 0.4043, 0.7293, 0.2316], ["Ti", 0.9434, 0.7332, 0.417], ["Ti", 0.8117, 0.2526, 0.4294], ["Ti", 0.5655, 0.0447, 0.4705], ["Ti", 0.0625, 0.3945, 0.6122], ["O", 0.1059, 0.0162, 0.2882], ["O", 0.1266, 0.5037, 0.2623], ["O", 0.3252, 0.0162, 0.6864], ["O", 0.1041, 0.7175, 0.8395], ["O", 0.468, 0.8544, 0.0646], ["O", 0.07, 0.6693, 0.5095], ["O", 0.2925, 0.6201, 0.4078], ["O", 0.5712, 0.0839, 0.1222], ["O", 0.5747, 0.6296, 0.3812], ["O", 0.9283, 0.3539, 0.5237], ["Ti", 0.9629, 0.9532, 0.7169], ["Ba", 0.6868, 0.4628, 0.1813], ["O", 0.9248, 0.8956, 0.8691], ["O", 0.234, 0.6902, 0.6805], ["Ti", 0.2843, 0.741, 0.8427], ["O", 0.026, 0.9975, 0.5903], ["O", 0.2459, 0.8914, 0.9067], ["O", 0.6521, 0.3965, 0.4235], ["O", 0.161, 0.2016, 0.9687], ["O", 0.6275, 0.8991, 0.4347], ["O", 0.926, 0.1326, 0.4168], ["O", 0.882, 0.2277, 0.7702], ["O", 0.901, 0.4976, 0.1133], ["O", 0.8654, 0.6459, 0.8728], ["O", 0.2002, 0.0988, 0.4858], ["O", 0.5127, 0.0363, 0.8769], ["O", 0.3925, 0.4315, 0.3644], ["O", 0.0738, 0.06, 0.8136], ["O", 0.9249, 0.1444, 0.9683], ["O", 0.8127, 0.0075, 0.6828], ["O", 0.6137, 0.671, 0.0915], ["Ti", 0.4274, 0.5925, 0.3102], ["Ti", 0.7408, 0.1565, 0.6909], ["O", 0.0028, 0.5262, 0.6853], ["O", 0.427, 0.8123, 0.8279], ["O", 0.5246, 0.3003, 0.2198], ["O", 0.734, 0.2593, 0.5843], ["Ti", 0.0088, 0.904, 0.2109], ["O", 0.0898, 0.975, 0.0648], ["Ti", 0.03, 0.6111, 0.1886], ["Ti", 0.0625, 0.6762, 0.6813], ["Ti", 0.3012, 0.1736, 0.3921], ["Ba", 0.4139, 0.2069, 0.744], ["O", 0.9447, 0.8853, 0.3594], ["O", 0.4022, 0.0138, 0.4311], ["O", 0.6354, 0.1579, 0.3939], ["O", 0.3332, 0.0581, 0.0294], ["Ba", 0.639, 0.8752, 0.7682], ["O", 0.118, 0.297, 0.73], ["O", 0.1762, 0.8677, 0.4793], ["Ti", 0.0482, 0.2272, 0.8465], ["Ti", 0.1717, 0.0373, 0.9606], ["O", 0.9117, 0.6478, 0.2867]]}, "run_times": ["r²SCAN and HSE06 on the channel's crystal in our DFT code (4 atoms): 11 s on 16 vCPUs (Intel Xeon).", "melt and quench of the insulator on the channel with PET-MAD, 10 runs (289 atoms): 745 to 2,217 s each on 16 vCPUs (AMD EPYC, Intel Xeon).", "r²SCAN relaxation of the stack in our DFT code, 10 runs (379 atoms): 471 to 1,445 s each on 16 vCPUs (AMD EPYC).", "melt, quench and vibrations of the glass with PET-MAD, on its energy's gradient, 6 runs (98 atoms): 2,930 to 3,480 s each on 4 vCPUs (AMD EPYC).", "r²SCAN relaxation of the glass in our DFT code, 6 runs (98 atoms): 187 to 525 s each on 16 vCPUs (AMD EPYC).", "levels of the glass in our DFT code, once with HSE06 and twice with dielectric-dependent PBE0, 6 runs (98 atoms): 296 to 699 s each on 16 vCPUs (AMD EPYC, Intel Xeon)."]}